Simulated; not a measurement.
{"formula": "POF", "space_group": "P2_1", "property": "band gap", "method": {"name": "HSE06, without phonons or spin–orbit coupling, but for the values that name the coupling", "program": "dft", "known_error": "In our tests on crystals other than halides to which it gave 4 to 6 eV, HSE06 missed 14 measured band gaps by 0.4 eV on average, nearly always too narrow, and 28 edges of absorption by as much, either way."}, "notes": ["Coordinates of k are in the reciprocal axes of the conventional cell."], "caution": "The crystal's structure or ground state is in some doubt; see the notes after the results.", "structure": {"cell": {"a": 4.545, "b": 4.298, "c": 4.873, "beta": 106.96}, "sites": [["P", "2a", 0.0522, 0, 0.2215], ["O", "2a", 0.1312, 0.7855, 0.9685], ["F", "2a", 0.3848, 0.1521, 0.323]], "relaxed_in": "r²SCAN+rVV10", "starting_structure": "a calculated one from the Alexandria database"}, "values": {"band_gap_eV": 5.2, "gap_type": "indirect, but nearly direct", "valence_top_at": "Γ", "conduction_bottom_at": "zone-boundary point k = (0.5, 0, 0)", "least_direct_gap_eV": 5.22, "least_direct_gap_at": "Γ", "band_gap_with_spin_orbit_eV": 5.19}, "ground_state": {"method": "r²SCAN+rVV10", "program": "dft", "energy_above_hull_meV_per_atom": 127, "band_gap_eV": 4.2, "magnetic_order": "none"}, "notes_on_the_results": {"notes": ["The gap with spin–orbit coupling is HSE06's, less the 0.01 eV that the coupling takes from the gap in r²SCAN on this structure.", "The remaining notes are on the crystal's structure and ground state.", "The crystal's relaxation moved far from the starting structure.", "The crystal's relaxation began in space group P1 with 6 atoms in the primitive cell, and ended within 0.03 Å of the higher symmetry of space group P2_1."]}, "run_times": {"this_property": ["HSE06 single point with band energies (6 atoms, 64 k-points, bands at 5 k-points): 7 s on 16 vCPUs (AMD EPYC).", "r²SCAN single point, 2 runs (6 atoms): 5 s (96 k-points) and 10 s (420 k-points) on 4 vCPUs (AMD EPYC).", "r²SCAN single point with band energies, 4 runs (6 atoms, 96 k-points): from 5 s (bands at 20 k-points) to 9 s (bands at 192 k-points) on 4 vCPUs (AMD EPYC), summing to 25 s.", "r²SCAN+SOC single point with band energies (6 atoms, 96 k-points, with a search for the band edges over many further k-points): 8 s on 16 vCPUs (AMD EPYC).", "Together these used 6.7 vCPU-minutes.", "Of these, the runs added for a study of the band edges with spin–orbit coupling (methods run: r²SCAN, r²SCAN+SOC) used 4.8 vCPU-minutes.", "A calculation may also rest on runs that weren't added for it."]}}